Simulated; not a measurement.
{"material": "amorphous LuScO₃ on 4H-SiC", "family": "amorphous insulators on GaN and silicon carbide", "design": {"channel": "4H-SiC", "host": "Lu", "guest": "Sc", "share": 0.5, "nitrogen": 0}, "what": "one periodic stack of amorphous LuScO₃ and 4H-SiC(0001), with two interfaces", "formula": "Lu19Sc19C120H24O69Si120", "method": "Quenched from the melt with the learned potential PET-MAD, and partly relaxed in r²SCAN with the channel's inner planes held. The barriers use this stack's line-up, HSE06 edges for the channel, and dielectric-dependent PBE0 edges for the vibrating glass. The channel is two mirrored halves, whose backs are capped with hydrogen and face each other across a gap.", "check_against_measurements": {"summary": "Barriers for holes were compared with 18 photoemission values from three groups, mostly of simple oxides on GaN. A change of insulator within one group's values was 0.63 eV off, against 1.03 eV for predicting no change, but among the metal oxides alone it was hardly better than predicting no change. Barriers for electrons failed the same check (1.6 eV off, no better than no change), and oxynitrides, the interface's own dipole and the other properties are unchecked.", "properties": {"barrier for holes": {"bar": "missed, with an error in a change of 0.63 eV, where 0.5 was allowed and predicting no change gives 1.03", "least_change_taken_as_resolved": "0.65 eV"}}, "failed": {"barrier for electrons": "an error in a change of 1.63 eV, against a bar of 0.50 and 1.60 for predicting no change"}}, "known_limit": "Against 12 measured cases on GaN and SiC, ten of this method's conduction edges were within about 0.8 eV, as often high as low. MgO's was about 3 eV too low, and that of an oxide of Al and Ti 1.5 eV too high. So a change in the barrier for electrons between insulators was no better than predicting none.", "caveats": ["By our own rule, a cell is partly crystallised if its cations' strongest Bragg peak is over half a perfect crystal's. Glassy ones have 0.15 to 0.4 of it, and some lie between.", "The hybrid's gaps of these glasses can miss those of real films by about 2 eV either way. Silica's is 9.9 eV against a measured 8.9 (Afanas'ev and Stesmans, 2000), and MgO's barriers on GaN are 2.3 eV for holes and 0.1 for electrons, against a measured 1.2 and 2.8 (Supardan and colleagues, 2019)."], "quench_ps": 13.8, "partly_crystallised": false, "strongest_bragg_peak_of_the_cations": 0.418, "barriers_ev": {"electrons": 0.421, "holes": 2.25}, "r2scan_gap_at_one_k_point_ev": 2.643, "largest_force_left_ev_angstrom": 0.05, "structure_from_learned_potential": {"lattice_angstrom": [[9.228, 5.328, 0.0], [-9.228, 5.328, 0.0], [0.0, 0.0, 44.015]], "sites_fractional": [["Si", 0.0002, 0.5041, 0.6236], ["Si", 0.1633, 0.8374, 0.6223], ["Si", 0.9965, 0.0024, 0.6222], ["Si", 0.1637, 0.3374, 0.6248], ["Si", 0.3337, 0.6706, 0.623], ["Si", 0.3313, 0.1698, 0.6241], ["Si", 0.5023, 0.5067, 0.6239], ["Si", 0.6645, 0.8369, 0.6201], ["Si", 0.4967, 0.0012, 0.6233], ["Si", 0.6656, 0.3348, 0.6228], ["Si", 0.8327, 0.6703, 0.6233], ["Si", 0.8332, 0.1725, 0.6224], ["C", 0.167, 0.6709, 0.6089], ["C", 0.332, 0.004, 0.6087], ["C", 0.1652, 0.17, 0.6095], ["C", 0.3331, 0.5027, 0.6097], ["C", 0.4973, 0.8363, 0.6077], ["C", 0.4986, 0.3369, 0.6095], ["C", 0.6663, 0.6696, 0.6081], ["C", 0.8324, 0.0048, 0.6078], ["C", 0.6643, 0.1676, 0.6088], ["C", 0.8322, 0.5025, 0.6088], ["C", 0.9975, 0.8363, 0.6082], ["C", 0.9998, 0.3369, 0.6085], ["Si", 0.1668, 0.6673, 0.5658], ["Si", 0.3332, 0.0009, 0.5657], ["Si", 0.1666, 0.1675, 0.566], ["Si", 0.3332, 0.5002, 0.5661], ["Si", 0.499, 0.8338, 0.5652], ["Si", 0.4995, 0.334, 0.566], ["Si", 0.6664, 0.6664, 0.5654], ["Si", 0.8335, 0.0012, 0.5651], ["Si", 0.6662, 0.1667, 0.5657], ["Si", 0.8331, 0.5003, 0.5658], ["Si", 0.9994, 0.8336, 0.5654], ["Si", 0.0002, 0.334, 0.5657], ["C", 0.1667, 0.5, 0.5512], ["C", 0.3333, 0.8333, 0.5512], ["C", 0.1667, 1.0, 0.5512], ["C", 0.3333, 0.3333, 0.5512], ["C", 0.5, 0.6667, 0.5512], ["C", 0.5, 0.1667, 0.5512], ["C", 0.6667, 0.5, 0.5512], ["C", 0.8333, 0.8333, 0.5512], ["C", 0.6667, 1.0, 0.5512], ["C", 0.8333, 0.3333, 0.5512], ["C", 0.0, 0.6667, 0.5512], ["C", 0.0, 0.1667, 0.5512], ["Si", 0.1667, 0.5, 0.5082], ["Si", 0.3333, 0.8333, 0.5082], ["Si", 0.1667, 1.0, 0.5082], ["Si", 0.3333, 0.3333, 0.5082], ["Si", 0.5, 0.6667, 0.5082], ["Si", 0.5, 0.1667, 0.5082], ["Si", 0.6667, 0.5, 0.5082], ["Si", 0.8333, 0.8333, 0.5082], ["Si", 0.6667, 1.0, 0.5082], ["Si", 0.8333, 0.3333, 0.5082], ["Si", 0.0, 0.6667, 0.5082], ["Si", 0.0, 0.1667, 0.5082], ["C", 0.1667, 0.6667, 0.4939], ["C", 0.3333, 0.0, 0.4939], ["C", 0.1667, 0.1667, 0.4939], ["C", 0.3333, 0.5, 0.4939], ["C", 0.5, 0.8333, 0.4939], ["C", 0.5, 0.3333, 0.4939], ["C", 0.6667, 0.6667, 0.4939], ["C", 0.8333, 0.0, 0.4939], ["C", 0.6667, 0.1667, 0.4939], ["C", 0.8333, 0.5, 0.4939], ["C", 0.0, 0.8333, 0.4939], ["C", 0.0, 0.3333, 0.4939], ["Si", 0.1667, 0.6667, 0.451], ["Si", 0.3333, 0.0, 0.451], ["Si", 0.1667, 0.1667, 0.451], ["Si", 0.3333, 0.5, 0.451], ["Si", 0.5, 0.8333, 0.451], ["Si", 0.5, 0.3333, 0.451], ["Si", 0.6667, 0.6667, 0.451], ["Si", 0.8333, 0.0, 0.451], ["Si", 0.6667, 0.1667, 0.451], ["Si", 0.8333, 0.5, 0.451], ["Si", 0.0, 0.8333, 0.451], ["Si", 0.0, 0.3333, 0.451], ["C", 1.0, 0.5, 0.4368], ["C", 0.1667, 0.8333, 0.4368], ["C", 0.0, 0.0, 0.4368], ["C", 0.1667, 0.3333, 0.4368], ["C", 0.3333, 0.6667, 0.4368], ["C", 0.3333, 0.1667, 0.4368], ["C", 0.5, 0.5, 0.4368], ["C", 0.6667, 0.8333, 0.4368], ["C", 0.5, 1.0, 0.4368], ["C", 0.6667, 0.3333, 0.4368], ["C", 0.8333, 0.6667, 0.4368], ["C", 0.8333, 0.1667, 0.4368], ["Si", 1.0, 0.5, 0.3938], ["Si", 0.1667, 0.8333, 0.3938], ["Si", 0.0, 0.0, 0.3938], ["Si", 0.1667, 0.3333, 0.3938], ["Si", 0.3333, 0.6667, 0.3938], ["Si", 0.3333, 0.1667, 0.3938], ["Si", 0.5, 0.5, 0.3938], ["Si", 0.6667, 0.8333, 0.3938], ["Si", 0.5, 1.0, 0.3938], ["Si", 0.6667, 0.3333, 0.3938], ["Si", 0.8333, 0.6667, 0.3938], ["Si", 0.8333, 0.1667, 0.3938], ["C", 0.1667, 0.6667, 0.3795], ["C", 0.3333, 0.0, 0.3795], ["C", 0.1667, 0.1667, 0.3795], ["C", 0.3333, 0.5, 0.3795], ["C", 0.5, 0.8333, 0.3795], ["C", 0.5, 0.3333, 0.3795], ["C", 0.6667, 0.6667, 0.3795], ["C", 0.8333, 0.0, 0.3795], ["C", 0.6667, 0.1667, 0.3795], ["C", 0.8333, 0.5, 0.3795], ["C", 0.0, 0.8333, 0.3795], ["C", 0.0, 0.3333, 0.3795], ["H", 0.1667, 0.6667, 0.3552], ["H", 0.3333, 0.0, 0.3552], ["H", 0.1667, 0.1667, 0.3552], ["H", 0.3333, 0.5, 0.3552], ["H", 0.5, 0.8333, 0.3552], ["H", 0.5, 0.3333, 0.3552], ["H", 0.6667, 0.6667, 0.3552], ["H", 0.8333, 0.0, 0.3552], ["H", 0.6667, 0.1667, 0.3552], ["H", 0.8333, 0.5, 0.3552], ["H", 0.0, 0.8333, 0.3552], ["H", 0.0, 0.3333, 0.3552], ["Si", 1.0, 0.5001, 0.9997], ["Si", 0.1674, 0.836, 0.0001], ["Si", 0.0003, 0.9994, 0.9994], ["Si", 0.1644, 0.3335, 0.9991], ["Si", 0.3343, 0.6658, 0.9997], ["Si", 0.3341, 0.1682, 0.999], ["Si", 0.5001, 0.4999, 0.0008], ["Si", 0.6652, 0.8323, 0.9989], ["Si", 0.5009, 0.0006, 0.0005], ["Si", 0.6668, 0.334, 0.0013], ["Si", 0.8366, 0.6669, 0.0017], ["Si", 0.8299, 0.168, 0.9982], ["C", 0.1673, 0.6675, 0.0134], ["C", 0.3343, 0.0016, 0.0139], ["C", 0.1662, 0.1675, 0.0133], ["C", 0.332, 0.4986, 0.0141], ["C", 0.4999, 0.8329, 0.0141], ["C", 0.4997, 0.3335, 0.0144], ["C", 0.6676, 0.6676, 0.0141], ["C", 0.8325, 0.0011, 0.0125], ["C", 0.6665, 0.167, 0.0145], ["C", 0.8344, 0.4994, 0.015], ["C", 0.0012, 0.8351, 0.0149], ["C", 0.9979, 0.3323, 0.0134], ["Si", 0.1668, 0.6668, 0.0569], ["Si", 0.3335, 0.0004, 0.057], ["Si", 0.1666, 0.1669, 0.0567], ["Si", 0.3328, 0.4995, 0.0571], ["Si", 0.5, 0.8331, 0.0571], ["Si", 0.4996, 0.3331, 0.0573], ["Si", 0.6667, 0.6671, 0.0572], ["Si", 0.8332, 0.0004, 0.0565], ["Si", 0.667, 0.1667, 0.0573], ["Si", 0.8337, 0.4998, 0.0576], ["Si", 0.0004, 0.834, 0.0575], ["Si", 0.9994, 0.3328, 0.0568], ["C", 0.1667, 0.5, 0.0714], ["C", 0.3333, 0.8333, 0.0714], ["C", 0.1667, 1.0, 0.0714], ["C", 0.3333, 0.3333, 0.0714], ["C", 0.5, 0.6667, 0.0714], ["C", 0.5, 0.1667, 0.0714], ["C", 0.6667, 0.5, 0.0714], ["C", 0.8333, 0.8333, 0.0714], ["C", 0.6667, 1.0, 0.0714], ["C", 0.8333, 0.3333, 0.0714], ["C", 0.0, 0.6667, 0.0714], ["C", 0.0, 0.1667, 0.0714], ["Si", 0.1667, 0.5, 0.1144], ["Si", 0.3333, 0.8333, 0.1144], ["Si", 0.1667, 1.0, 0.1144], ["Si", 0.3333, 0.3333, 0.1144], ["Si", 0.5, 0.6667, 0.1144], ["Si", 0.5, 0.1667, 0.1144], ["Si", 0.6667, 0.5, 0.1144], ["Si", 0.8333, 0.8333, 0.1144], ["Si", 0.6667, 1.0, 0.1144], ["Si", 0.8333, 0.3333, 0.1144], ["Si", 0.0, 0.6667, 0.1144], ["Si", 0.0, 0.1667, 0.1144], ["C", 0.1667, 0.6667, 0.1287], ["C", 0.3333, 0.0, 0.1287], ["C", 0.1667, 0.1667, 0.1287], ["C", 0.3333, 0.5, 0.1287], ["C", 0.5, 0.8333, 0.1287], ["C", 0.5, 0.3333, 0.1287], ["C", 0.6667, 0.6667, 0.1287], ["C", 0.8333, 0.0, 0.1287], ["C", 0.6667, 0.1667, 0.1287], ["C", 0.8333, 0.5, 0.1287], ["C", 0.0, 0.8333, 0.1287], ["C", 0.0, 0.3333, 0.1287], ["Si", 0.1667, 0.6667, 0.1716], ["Si", 0.3333, 0.0, 0.1716], ["Si", 0.1667, 0.1667, 0.1716], ["Si", 0.3333, 0.5, 0.1716], ["Si", 0.5, 0.8333, 0.1716], ["Si", 0.5, 0.3333, 0.1716], ["Si", 0.6667, 0.6667, 0.1716], ["Si", 0.8333, 0.0, 0.1716], ["Si", 0.6667, 0.1667, 0.1716], ["Si", 0.8333, 0.5, 0.1716], ["Si", 0.0, 0.8333, 0.1716], ["Si", 0.0, 0.3333, 0.1716], ["C", 1.0, 0.5, 0.1858], ["C", 0.1667, 0.8333, 0.1858], ["C", 0.0, 0.0, 0.1858], ["C", 0.1667, 0.3333, 0.1858], ["C", 0.3333, 0.6667, 0.1858], ["C", 0.3333, 0.1667, 0.1858], ["C", 0.5, 0.5, 0.1858], ["C", 0.6667, 0.8333, 0.1858], ["C", 0.5, 1.0, 0.1858], ["C", 0.6667, 0.3333, 0.1858], ["C", 0.8333, 0.6667, 0.1858], ["C", 0.8333, 0.1667, 0.1858], ["Si", 1.0, 0.5, 0.2288], ["Si", 0.1667, 0.8333, 0.2288], ["Si", 0.0, 0.0, 0.2288], ["Si", 0.1667, 0.3333, 0.2288], ["Si", 0.3333, 0.6667, 0.2288], ["Si", 0.3333, 0.1667, 0.2288], ["Si", 0.5, 0.5, 0.2288], ["Si", 0.6667, 0.8333, 0.2288], ["Si", 0.5, 1.0, 0.2288], ["Si", 0.6667, 0.3333, 0.2288], ["Si", 0.8333, 0.6667, 0.2288], ["Si", 0.8333, 0.1667, 0.2288], ["C", 0.1667, 0.6667, 0.2431], ["C", 0.3333, 0.0, 0.2431], ["C", 0.1667, 0.1667, 0.2431], ["C", 0.3333, 0.5, 0.2431], ["C", 0.5, 0.8333, 0.2431], ["C", 0.5, 0.3333, 0.2431], ["C", 0.6667, 0.6667, 0.2431], ["C", 0.8333, 0.0, 0.2431], ["C", 0.6667, 0.1667, 0.2431], ["C", 0.8333, 0.5, 0.2431], ["C", 0.0, 0.8333, 0.2431], ["C", 0.0, 0.3333, 0.2431], ["H", 0.1667, 0.6667, 0.2675], ["H", 0.3333, 0.0, 0.2675], ["H", 0.1667, 0.1667, 0.2675], ["H", 0.3333, 0.5, 0.2675], ["H", 0.5, 0.8333, 0.2675], ["H", 0.5, 0.3333, 0.2675], ["H", 0.6667, 0.6667, 0.2675], ["H", 0.8333, 0.0, 0.2675], ["H", 0.6667, 0.1667, 0.2675], ["H", 0.8333, 0.5, 0.2675], ["H", 0.0, 0.8333, 0.2675], ["H", 0.0, 0.3333, 0.2675], ["O", 0.3493, 0.2915, 0.8387], ["Sc", 0.818, 0.0008, 0.6827], ["O", 0.6597, 0.8294, 0.9614], ["O", 0.6588, 0.858, 0.773], ["O", 0.6071, 0.6207, 0.8245], ["O", 0.1698, 0.3599, 0.8967], ["O", 0.345, 0.6633, 0.9624], ["Sc", 0.6326, 0.0276, 0.8743], ["Lu", 0.0829, 0.9394, 0.7974], ["O", 0.6583, 0.3271, 0.6602], ["Sc", 0.1978, 0.5562, 0.8731], ["Sc", 0.7367, 0.5393, 0.8095], ["Lu", 0.9702, 0.7923, 0.8697], ["O", 0.0026, 0.9919, 0.9619], ["O", 0.0276, 0.4299, 0.8444], ["O", 0.8107, 0.8387, 0.8602], ["O", 0.0318, 0.0329, 0.9029], ["O", 0.4371, 0.8212, 0.7209], ["O", 0.3144, 0.9958, 0.7095], ["O", 0.8284, 0.6694, 0.6602], ["O", 0.4764, 0.975, 0.7806], ["Lu", 0.5701, 0.6975, 0.8706], ["O", 0.3995, 0.5413, 0.7182], ["Sc", 0.3144, 0.9408, 0.7534], ["O", 0.3305, 0.166, 0.962], ["O", 0.7951, 0.2052, 0.8968], ["O", 0.5207, 0.3412, 0.7102], ["Sc", 0.5, 0.331, 0.875], ["Lu", 0.9523, 0.3546, 0.6946], ["O", 0.6922, 0.8449, 0.7133], ["Lu", 0.3256, 0.3467, 0.6927], ["O", 0.8558, 0.7554, 0.7903], ["Sc", 0.2953, 0.8147, 0.6863], ["O", 0.82, 0.1773, 0.9603], ["O", 0.9066, 0.6077, 0.8412], ["O", 0.013, 0.5228, 0.9032], ["O", 0.6526, 0.3421, 0.9044], ["Lu", 0.8336, 0.8872, 0.9268], ["Sc", 0.7739, 0.784, 0.7474], ["Lu", 0.0256, 0.1815, 0.7495], ["Lu", 0.3415, 0.4856, 0.9314], ["O", 0.1586, 0.8452, 0.6594], ["O", 0.8345, 0.1736, 0.6601], ["O", 0.1443, 0.7784, 0.7793], ["O", 0.2904, 0.6041, 0.7901], ["O", 0.3195, 0.1519, 0.8938], ["O", 0.6541, 0.8859, 0.9035], ["O", 0.9732, 0.0611, 0.7927], ["Sc", 0.4862, 0.8351, 0.9341], ["O", 0.844, 0.1203, 0.722], ["O", 0.3747, 0.6678, 0.904], ["Lu", 0.0611, 0.5858, 0.8107], ["O", 0.6664, 0.3355, 0.9638], ["O", 0.6024, 0.8854, 0.841], ["O", 0.1536, 0.6934, 0.7194], ["Lu", 0.4091, 0.8163, 0.8164], ["Sc", 0.0188, 0.6744, 0.9349], ["Lu", 0.2681, 0.6004, 0.742], ["Sc", 0.6394, 0.1778, 0.9338], ["O", 0.7296, 0.5932, 0.7327], ["O", 0.661, 0.8427, 0.6571], ["O", 0.1624, 0.3414, 0.6619], ["O", 0.5117, 0.004, 0.9632], ["Sc", 0.3041, 0.9512, 0.8735], ["O", 0.3647, 0.5897, 0.8463], ["O", 0.5549, 0.3842, 0.7843], ["Sc", 0.6555, 0.3639, 0.7456], ["O", 0.2849, 0.0812, 0.7783], ["O", 0.9846, 0.8661, 0.7329], ["O", 0.144, 0.9823, 0.8456], ["O", 0.1612, 0.8419, 0.9628], ["O", 0.8319, 0.4444, 0.7145], ["Sc", 0.7074, 0.5068, 0.6873], ["O", 0.0048, 0.5044, 0.6599], ["O", 0.3295, 0.1715, 0.6618], ["O", 0.5958, 0.1552, 0.7319], ["Lu", 0.6695, 0.507, 0.9348], ["O", 0.8456, 0.662, 0.9646], ["Sc", 0.1832, 0.0233, 0.934], ["Lu", 0.9923, 0.3322, 0.9295], ["O", 0.4719, 0.0418, 0.8445], ["O", 0.8666, 0.4938, 0.7806], ["Lu", 0.4607, 0.1851, 0.8098], ["O", 0.5134, 0.5205, 0.662], ["Lu", 0.9613, 0.6474, 0.7427], ["Sc", 0.1653, 0.17, 0.8718], ["O", 0.2257, 0.7509, 0.8476], ["O", 0.0847, 0.3937, 0.7361], ["Lu", 0.7721, 0.8803, 0.814], ["O", 0.4823, 0.9994, 0.905], ["O", 0.8458, 0.6934, 0.9105], ["O", 0.3479, 0.6846, 0.6607], ["O", 0.1443, 0.8458, 0.905], ["Lu", 0.1176, 0.9785, 0.6939], ["Sc", 0.6217, 0.9759, 0.7422], ["Lu", 0.3971, 0.4818, 0.8108], ["O", 0.1587, 0.1693, 0.7172], ["Lu", 0.8413, 0.4063, 0.8691], ["O", 0.1595, 0.3419, 0.9614], ["Sc", 0.5029, 0.1601, 0.6905], ["Sc", 0.5148, 0.7024, 0.6894], ["O", 0.5025, 0.4989, 0.9634], ["O", 0.6434, 0.3536, 0.8415], ["O", 0.4842, 0.9969, 0.6608], ["O", 0.517, 0.5016, 0.8992], ["O", 0.9826, 0.9985, 0.6599], ["O", 0.0003, 0.502, 0.9621]]}, "structure_after_r2scan": {"lattice_angstrom": [[9.228, 5.328, 0.0], [-9.228, 5.328, 0.0], [0.0, 0.0, 44.015]], "sites_fractional": [["Si", 0.9978, 0.5013, 0.6229], ["Si", 0.1628, 0.8336, 0.6221], ["Si", 0.9956, 0.9998, 0.6221], ["Si", 0.1635, 0.3357, 0.6248], ["Si", 0.3338, 0.6678, 0.6225], ["Si", 0.3304, 0.1663, 0.6237], ["Si", 0.5014, 0.5032, 0.6232], ["Si", 0.6645, 0.835, 0.6199], ["Si", 0.4959, 0.9972, 0.623], ["Si", 0.664, 0.3307, 0.6222], ["Si", 0.8311, 0.6669, 0.6232], ["Si", 0.8333, 0.1708, 0.6229], ["C", 0.1665, 0.668, 0.6088], ["C", 0.3312, 0.001, 0.6086], ["C", 0.1644, 0.168, 0.6098], ["C", 0.3324, 0.4999, 0.6095], ["C", 0.4973, 0.8336, 0.6075], ["C", 0.4975, 0.3338, 0.6092], ["C", 0.6658, 0.6677, 0.608], ["C", 0.8322, 0.0032, 0.6079], ["C", 0.6642, 0.1646, 0.6088], ["C", 0.8303, 0.4997, 0.6085], ["C", 0.9969, 0.8337, 0.6085], ["C", 0.9994, 0.335, 0.6086], ["Si", 0.1668, 0.6668, 0.5657], ["Si", 0.3331, 0.0003, 0.5657], ["Si", 0.1664, 0.1671, 0.5661], ["Si", 0.333, 0.4997, 0.566], ["Si", 0.499, 0.8334, 0.565], ["Si", 0.4993, 0.3334, 0.5658], ["Si", 0.6664, 0.6662, 0.5653], ["Si", 0.8335, 0.0011, 0.5652], ["Si", 0.6663, 0.1661, 0.5657], ["Si", 0.8327, 0.4998, 0.5657], ["Si", 0.9993, 0.8331, 0.5655], ["Si", 0.0, 0.3334, 0.5658], ["C", 0.1667, 0.5, 0.5512], ["C", 0.3333, 0.8333, 0.5512], ["C", 0.1667, 1.0, 0.5512], ["C", 0.3333, 0.3333, 0.5512], ["C", 0.5, 0.6667, 0.5512], ["C", 0.5, 0.1667, 0.5512], ["C", 0.6667, 0.5, 0.5512], ["C", 0.8333, 0.8333, 0.5512], ["C", 0.6667, 1.0, 0.5512], ["C", 0.8333, 0.3333, 0.5512], ["C", 0.0, 0.6667, 0.5512], ["C", 0.0, 0.1667, 0.5512], ["Si", 0.1667, 0.5, 0.5082], ["Si", 0.3333, 0.8333, 0.5082], ["Si", 0.1667, 1.0, 0.5082], ["Si", 0.3333, 0.3333, 0.5082], ["Si", 0.5, 0.6667, 0.5082], ["Si", 0.5, 0.1667, 0.5082], ["Si", 0.6667, 0.5, 0.5082], ["Si", 0.8333, 0.8333, 0.5082], ["Si", 0.6667, 1.0, 0.5082], ["Si", 0.8333, 0.3333, 0.5082], ["Si", 0.0, 0.6667, 0.5082], ["Si", 0.0, 0.1667, 0.5082], ["C", 0.1667, 0.6667, 0.4939], ["C", 0.3333, 0.0, 0.4939], ["C", 0.1667, 0.1667, 0.4939], ["C", 0.3333, 0.5, 0.4939], ["C", 0.5, 0.8333, 0.4939], ["C", 0.5, 0.3333, 0.4939], ["C", 0.6667, 0.6667, 0.4939], ["C", 0.8333, 0.0, 0.4939], ["C", 0.6667, 0.1667, 0.4939], ["C", 0.8333, 0.5, 0.4939], ["C", 0.0, 0.8333, 0.4939], ["C", 0.0, 0.3333, 0.4939], ["Si", 0.1667, 0.6667, 0.451], ["Si", 0.3333, 0.0, 0.451], ["Si", 0.1667, 0.1667, 0.451], ["Si", 0.3333, 0.5, 0.451], ["Si", 0.5, 0.8333, 0.451], ["Si", 0.5, 0.3333, 0.451], ["Si", 0.6667, 0.6667, 0.451], ["Si", 0.8333, 0.0, 0.451], ["Si", 0.6667, 0.1667, 0.451], ["Si", 0.8333, 0.5, 0.451], ["Si", 0.0, 0.8333, 0.451], ["Si", 0.0, 0.3333, 0.451], ["C", 1.0, 0.5, 0.4368], ["C", 0.1667, 0.8333, 0.4368], ["C", 0.0, 0.0, 0.4368], ["C", 0.1667, 0.3333, 0.4368], ["C", 0.3333, 0.6667, 0.4368], ["C", 0.3333, 0.1667, 0.4368], ["C", 0.5, 0.5, 0.4368], ["C", 0.6667, 0.8333, 0.4368], ["C", 0.5, 1.0, 0.4368], ["C", 0.6667, 0.3333, 0.4368], ["C", 0.8333, 0.6667, 0.4368], ["C", 0.8333, 0.1667, 0.4368], ["Si", 1.0, 0.5, 0.3938], ["Si", 0.1667, 0.8333, 0.3938], ["Si", 0.0, 0.0, 0.3938], ["Si", 0.1667, 0.3333, 0.3938], ["Si", 0.3333, 0.6667, 0.3938], ["Si", 0.3333, 0.1667, 0.3938], ["Si", 0.5, 0.5, 0.3938], ["Si", 0.6667, 0.8333, 0.3938], ["Si", 0.5, 1.0, 0.3938], ["Si", 0.6667, 0.3333, 0.3938], ["Si", 0.8333, 0.6667, 0.3938], ["Si", 0.8333, 0.1667, 0.3938], ["C", 0.1667, 0.6667, 0.3795], ["C", 0.3333, 0.0, 0.3795], ["C", 0.1667, 0.1667, 0.3795], ["C", 0.3333, 0.5, 0.3795], ["C", 0.5, 0.8333, 0.3795], ["C", 0.5, 0.3333, 0.3795], ["C", 0.6667, 0.6667, 0.3795], ["C", 0.8333, 0.0, 0.3795], ["C", 0.6667, 0.1667, 0.3795], ["C", 0.8333, 0.5, 0.3795], ["C", 0.0, 0.8333, 0.3795], ["C", 0.0, 0.3333, 0.3795], ["H", 0.1667, 0.6667, 0.3552], ["H", 0.3333, 0.0, 0.3552], ["H", 0.1667, 0.1667, 0.3552], ["H", 0.3333, 0.5, 0.3552], ["H", 0.5, 0.8333, 0.3552], ["H", 0.5, 0.3333, 0.3552], ["H", 0.6667, 0.6667, 0.3552], ["H", 0.8333, 0.0, 0.3552], ["H", 0.6667, 0.1667, 0.3552], ["H", 0.8333, 0.5, 0.3552], ["H", 0.0, 0.8333, 0.3552], ["H", 0.0, 0.3333, 0.3552], ["Si", 0.0003, 0.4976, 0.9995], ["Si", 0.1679, 0.8332, 0.0003], ["Si", 0.0039, 0.9996, 0.9995], ["Si", 0.1676, 0.3327, 0.9994], ["Si", 0.3366, 0.664, 0.9993], ["Si", 0.3353, 0.1664, 0.9991], ["Si", 0.5037, 0.4988, 0.0009], ["Si", 0.6679, 0.8317, 0.9997], ["Si", 0.502, 0.9979, 0.0003], ["Si", 0.6669, 0.3304, 0.0015], ["Si", 0.8367, 0.6681, 0.0012], ["Si", 0.8325, 0.1664, 0.9987], ["C", 0.1686, 0.6652, 0.0132], ["C", 0.3354, 0.9995, 0.0138], ["C", 0.1685, 0.1669, 0.0136], ["C", 0.335, 0.4979, 0.014], ["C", 0.5013, 0.8313, 0.0141], ["C", 0.5009, 0.3316, 0.0145], ["C", 0.6688, 0.6667, 0.0145], ["C", 0.8355, 0.0004, 0.0128], ["C", 0.6678, 0.1647, 0.0146], ["C", 0.8348, 0.4992, 0.0143], ["C", 0.0025, 0.8339, 0.0149], ["C", 0.0001, 0.3315, 0.0135], ["Si", 0.1671, 0.6663, 0.0567], ["Si", 0.3336, 1.0, 0.0569], ["Si", 0.1669, 0.1667, 0.0568], ["Si", 0.3335, 0.4995, 0.057], ["Si", 0.5, 0.8327, 0.057], ["Si", 0.4996, 0.3327, 0.0573], ["Si", 0.6668, 0.6668, 0.0573], ["Si", 0.8338, 0.0004, 0.0566], ["Si", 0.667, 0.1661, 0.0573], ["Si", 0.8337, 0.4999, 0.0572], ["Si", 0.0004, 0.8337, 0.0574], ["Si", 0.9997, 0.3327, 0.0568], ["C", 0.1667, 0.5, 0.0714], ["C", 0.3333, 0.8333, 0.0714], ["C", 0.1667, 1.0, 0.0714], ["C", 0.3333, 0.3333, 0.0714], ["C", 0.5, 0.6667, 0.0714], ["C", 0.5, 0.1667, 0.0714], ["C", 0.6667, 0.5, 0.0714], ["C", 0.8333, 0.8333, 0.0714], ["C", 0.6667, 1.0, 0.0714], ["C", 0.8333, 0.3333, 0.0714], ["C", 0.0, 0.6667, 0.0714], ["C", 0.0, 0.1667, 0.0714], ["Si", 0.1667, 0.5, 0.1144], ["Si", 0.3333, 0.8333, 0.1144], ["Si", 0.1667, 1.0, 0.1144], ["Si", 0.3333, 0.3333, 0.1144], ["Si", 0.5, 0.6667, 0.1144], ["Si", 0.5, 0.1667, 0.1144], ["Si", 0.6667, 0.5, 0.1144], ["Si", 0.8333, 0.8333, 0.1144], ["Si", 0.6667, 1.0, 0.1144], ["Si", 0.8333, 0.3333, 0.1144], ["Si", 0.0, 0.6667, 0.1144], ["Si", 0.0, 0.1667, 0.1144], ["C", 0.1667, 0.6667, 0.1287], ["C", 0.3333, 0.0, 0.1287], ["C", 0.1667, 0.1667, 0.1287], ["C", 0.3333, 0.5, 0.1287], ["C", 0.5, 0.8333, 0.1287], ["C", 0.5, 0.3333, 0.1287], ["C", 0.6667, 0.6667, 0.1287], ["C", 0.8333, 0.0, 0.1287], ["C", 0.6667, 0.1667, 0.1287], ["C", 0.8333, 0.5, 0.1287], ["C", 0.0, 0.8333, 0.1287], ["C", 0.0, 0.3333, 0.1287], ["Si", 0.1667, 0.6667, 0.1716], ["Si", 0.3333, 0.0, 0.1716], ["Si", 0.1667, 0.1667, 0.1716], ["Si", 0.3333, 0.5, 0.1716], ["Si", 0.5, 0.8333, 0.1716], ["Si", 0.5, 0.3333, 0.1716], ["Si", 0.6667, 0.6667, 0.1716], ["Si", 0.8333, 0.0, 0.1716], ["Si", 0.6667, 0.1667, 0.1716], ["Si", 0.8333, 0.5, 0.1716], ["Si", 0.0, 0.8333, 0.1716], ["Si", 0.0, 0.3333, 0.1716], ["C", 1.0, 0.5, 0.1858], ["C", 0.1667, 0.8333, 0.1858], ["C", 0.0, 0.0, 0.1858], ["C", 0.1667, 0.3333, 0.1858], ["C", 0.3333, 0.6667, 0.1858], ["C", 0.3333, 0.1667, 0.1858], ["C", 0.5, 0.5, 0.1858], ["C", 0.6667, 0.8333, 0.1858], ["C", 0.5, 1.0, 0.1858], ["C", 0.6667, 0.3333, 0.1858], ["C", 0.8333, 0.6667, 0.1858], ["C", 0.8333, 0.1667, 0.1858], ["Si", 1.0, 0.5, 0.2288], ["Si", 0.1667, 0.8333, 0.2288], ["Si", 0.0, 0.0, 0.2288], ["Si", 0.1667, 0.3333, 0.2288], ["Si", 0.3333, 0.6667, 0.2288], ["Si", 0.3333, 0.1667, 0.2288], ["Si", 0.5, 0.5, 0.2288], ["Si", 0.6667, 0.8333, 0.2288], ["Si", 0.5, 1.0, 0.2288], ["Si", 0.6667, 0.3333, 0.2288], ["Si", 0.8333, 0.6667, 0.2288], ["Si", 0.8333, 0.1667, 0.2288], ["C", 0.1667, 0.6667, 0.2431], ["C", 0.3333, 0.0, 0.2431], ["C", 0.1667, 0.1667, 0.2431], ["C", 0.3333, 0.5, 0.2431], ["C", 0.5, 0.8333, 0.2431], ["C", 0.5, 0.3333, 0.2431], ["C", 0.6667, 0.6667, 0.2431], ["C", 0.8333, 0.0, 0.2431], ["C", 0.6667, 0.1667, 0.2431], ["C", 0.8333, 0.5, 0.2431], ["C", 0.0, 0.8333, 0.2431], ["C", 0.0, 0.3333, 0.2431], ["H", 0.1667, 0.6667, 0.2675], ["H", 0.3333, 0.0, 0.2675], ["H", 0.1667, 0.1667, 0.2675], ["H", 0.3333, 0.5, 0.2675], ["H", 0.5, 0.8333, 0.2675], ["H", 0.5, 0.3333, 0.2675], ["H", 0.6667, 0.6667, 0.2675], ["H", 0.8333, 0.0, 0.2675], ["H", 0.6667, 0.1667, 0.2675], ["H", 0.8333, 0.5, 0.2675], ["H", 0.0, 0.8333, 0.2675], ["H", 0.0, 0.3333, 0.2675], ["O", 0.3663, 0.2755, 0.8395], ["Sc", 0.8163, 0.997, 0.6828], ["O", 0.668, 0.8295, 0.9622], ["O", 0.6559, 0.837, 0.774], ["O", 0.6242, 0.6089, 0.8232], ["O", 0.1821, 0.3405, 0.8972], ["O", 0.3493, 0.659, 0.962], ["Sc", 0.6558, 0.0145, 0.8754], ["Lu", 0.1009, 0.9263, 0.7967], ["O", 0.653, 0.3178, 0.6596], ["Sc", 0.2162, 0.5403, 0.8725], ["Sc", 0.7583, 0.5288, 0.8095], ["Lu", 0.9892, 0.7861, 0.8701], ["O", 0.0116, 0.9947, 0.962], ["O", 0.0434, 0.4185, 0.8436], ["O", 0.8242, 0.8197, 0.8585], ["O", 0.0419, 0.003, 0.9021], ["O", 0.4285, 0.8171, 0.7243], ["O", 0.3066, 0.978, 0.7089], ["O", 0.8239, 0.6626, 0.6602], ["O", 0.5027, 0.9859, 0.7835], ["Lu", 0.5852, 0.6811, 0.8705], ["O", 0.4035, 0.5355, 0.7176], ["Sc", 0.3514, 0.9583, 0.7524], ["O", 0.3327, 0.1633, 0.9621], ["O", 0.8146, 0.1957, 0.8965], ["O", 0.5198, 0.3301, 0.7095], ["Sc", 0.5165, 0.315, 0.8755], ["Lu", 0.9783, 0.3664, 0.6942], ["O", 0.6869, 0.8329, 0.7135], ["Lu", 0.3259, 0.3382, 0.6925], ["O", 0.8704, 0.7417, 0.788], ["Sc", 0.2866, 0.7956, 0.6868], ["O", 0.8256, 0.1747, 0.9606], ["O", 0.932, 0.6037, 0.8407], ["O", 0.0365, 0.5118, 0.9029], ["O", 0.6706, 0.3302, 0.9047], ["Lu", 0.8445, 0.8607, 0.9301], ["Sc", 0.7746, 0.7661, 0.7461], ["Lu", 0.0292, 0.1673, 0.75], ["Lu", 0.3513, 0.4756, 0.9316], ["O", 0.1583, 0.836, 0.6594], ["O", 0.8392, 0.1734, 0.6609], ["O", 0.1702, 0.7719, 0.7754], ["O", 0.3057, 0.5905, 0.791], ["O", 0.3349, 0.1359, 0.8945], ["O", 0.6731, 0.8671, 0.904], ["O", 0.9841, 0.0422, 0.7926], ["Sc", 0.5011, 0.8255, 0.9343], ["O", 0.8433, 0.1053, 0.7239], ["O", 0.3909, 0.6568, 0.9035], ["Lu", 0.0846, 0.578, 0.8102], ["O", 0.6651, 0.3242, 0.9641], ["O", 0.6164, 0.87, 0.8414], ["O", 0.1366, 0.6392, 0.7143], ["Lu", 0.4343, 0.8082, 0.8144], ["Sc", 0.0358, 0.6637, 0.9335], ["Lu", 0.2752, 0.5929, 0.7429], ["Sc", 0.6508, 0.1677, 0.9346], ["O", 0.7322, 0.5761, 0.7324], ["O", 0.6622, 0.8408, 0.657], ["O", 0.1632, 0.3416, 0.6623], ["O", 0.5139, 0.9966, 0.963], ["Sc", 0.3252, 0.9358, 0.8734], ["O", 0.3796, 0.5619, 0.8471], ["O", 0.5731, 0.3717, 0.7848], ["Sc", 0.6519, 0.3469, 0.7441], ["O", 0.3014, 0.0797, 0.779], ["O", 0.9808, 0.8468, 0.7304], ["O", 0.1646, 0.9691, 0.8448], ["O", 0.1615, 0.8347, 0.9628], ["O", 0.8294, 0.4223, 0.7147], ["Sc", 0.714, 0.4943, 0.6866], ["O", 0.996, 0.5014, 0.6592], ["O", 0.3283, 0.165, 0.6617], ["O", 0.5748, 0.1294, 0.7321], ["Lu", 0.6782, 0.4934, 0.9352], ["O", 0.8413, 0.6721, 0.9637], ["Sc", 0.1956, 0.0117, 0.9343], ["Lu", 0.0022, 0.3205, 0.9295], ["O", 0.4988, 0.0412, 0.8466], ["O", 0.8919, 0.4894, 0.7811], ["Lu", 0.4802, 0.1721, 0.8109], ["O", 0.5102, 0.513, 0.6614], ["Lu", 0.9691, 0.6346, 0.7422], ["Sc", 0.1827, 0.154, 0.8723], ["O", 0.2537, 0.7411, 0.8464], ["O", 0.0969, 0.3801, 0.7383], ["Lu", 0.7839, 0.8606, 0.8134], ["O", 0.5039, 0.9862, 0.9052], ["O", 0.8639, 0.668, 0.9094], ["O", 0.35, 0.6785, 0.6603], ["O", 0.1667, 0.8316, 0.9048], ["Lu", 0.114, 0.9669, 0.6929], ["Sc", 0.6285, 0.9626, 0.7429], ["Lu", 0.4142, 0.4637, 0.8105], ["O", 0.1601, 0.1582, 0.7169], ["Lu", 0.8613, 0.4004, 0.8692], ["O", 0.1671, 0.3404, 0.9618], ["Sc", 0.4956, 0.1461, 0.6888], ["Sc", 0.5172, 0.6892, 0.6872], ["O", 0.5133, 0.4974, 0.9634], ["O", 0.6657, 0.3493, 0.8418], ["O", 0.483, 0.9878, 0.6605], ["O", 0.5292, 0.4854, 0.8995], ["O", 0.9808, 0.9953, 0.6599], ["O", 0.9979, 0.4937, 0.9619]]}, "definitions": "The barrier for holes is the channel's valence edge less the insulator's, and that for electrons is the insulator's conduction edge less the channel's. By our own rule, the glass's valence edge passes over one filled level for every 20 anions, which in oxides usually puts it 0.2 to 0.7 eV under the highest, and with nitrogen can put it further. Its conduction edge passes over up to as many empty levels that are spread over fewer than ten atoms.", "run_times": ["r²SCAN and HSE06 on the channel's crystal (8 atoms): 8 s on 16 vCPUs (Intel Xeon).", "melt, quench and vibrations of the glass with PET-MAD, 6 runs (105 atoms): 1,645 to 2,265 s each on 4 vCPUs (AMD EPYC).", "r²SCAN relaxation of the glass in the DFT code, 6 runs (105 atoms): 235 to 772 s each on 16 vCPUs (AMD EPYC, Intel Xeon).", "levels of the glass in the DFT code, once with HSE06 and twice with dielectric-dependent PBE0, 6 runs (105 atoms): 438 to 767 s each on 16 vCPUs (AMD EPYC, Intel Xeon).", "melt and quench of the insulator on the channel with PET-MAD, 10 runs (275 atoms): 1,118 to 1,828 s each on 16 vCPUs (AMD EPYC).", "r²SCAN relaxation of the stack in the DFT code, 10 runs (371 atoms): 284 to 699 s each on 16 vCPUs (AMD EPYC, Intel Xeon)."]}